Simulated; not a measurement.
{"formula": "Pd2AuGa8", "space_group": "C2/m", "property": "Mössbauer parameters", "of": {"nucleus": "197Au"}, "method": {"name": "r²SCAN", "program": "dft", "known_error": "Those of linear gold(I) were 11 to 38% too small, and those of square-planar gold(III) up to 1.9 mm/s off, most of all where the measured one is near zero."}, "notes": ["Spin–orbit coupling is left out, which can move the gradients at and beside Au. In our tests it moved some heavy elements' by next to nothing, and Bi's in Bi₂Se₃ by over half.", "The line was fitted to shifts from −1.47 to +2.45 mm/s, so one outside that range may be further off."], "structure": {"cell": {"a": 6.963, "b": 14.873, "c": 4.8, "beta": 133.28}, "sites": [["Pd", "4g", 0, 0.3426, 0], ["Au", "2a", 0, 0, 0], ["Ga", "4h", 0, 0.0997, 0.5], ["Ga", "4i", 0.4538, 0, 0.7045], ["Ga", "8j", 0.2489, 0.3134, 0.755]], "relaxed_in": "r²SCAN", "starting_structure": "a calculated one from the Alexandria database"}, "values": {"sites": {"Au": {"isomer_shift_mm_per_s": null, "quadrupole_splitting_mm_per_s": -1.33, "Vzz_1e21_V_per_m2": -12.4, "asymmetry": 0.25, "Vzz_axis": "at 26° to its shortest bond (to Ga)"}}}, "ground_state": {"method": "r²SCAN", "program": "dft", "energy_above_hull_meV_per_atom": 74, "magnetic_order": "none"}, "notes_on_the_results": {"notes": ["The parameters are for atoms at rest. Velocities are for the γ ray of 77.3 keV. The splitting has the sign of eQVzz, for the ground level's tabulated quadrupole moment Q of +547 mb (Stone, IAEA, INDC(NDS)-0833, 2021).", "At Au the isomer shift comes out as +2.87 mm/s.", "At Au, a coarser mesh of k-points changes the quadrupole splitting by 0.11 mm/s.", "By Löwdin's projections in the DFT code, Au's d orbitals hold 9.56 electrons, and dxy + dx²−y² − (dxz + dyz)/2 − dz² is +0.06, with z along the axis of Vzz. These counts move charge from anions to cations, so they compare only between sites with like neighbours, and to about 0.03 electron. A positive imbalance makes Vzz more positive, but uneven p orbitals, which aren't counted, often outweigh it.", "The isomer shift is against a source in Pt, from the density at the nucleus by a straight line that is fitted to the measured shifts of 12 sites. It misses those by nearly a fifth of their range, so the shift isn't given as a value."]}, "run_times": {"this_property": ["r²SCAN single point with electric field gradients (11 atoms, 972 k-points): 79 s on 4 vCPUs (Intel Xeon).", "r²SCAN single point with electric field gradients on a coarser k-mesh as a check (11 atoms, 480 k-points): 81 s on 4 vCPUs (Intel Xeon).", "r²SCAN single point (11 atoms, 480 k-points): 22 s on 16 vCPUs (AMD EPYC).", "Together these used 17 vCPU-minutes."]}}